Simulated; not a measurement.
{"formula": "NiSc2NpO8", "space_group": "C2/m", "property": "relaxed structure and formation energy", "method": {"name": "r²SCAN+U (U = 2.4 eV on Ni and 1 eV on Np)", "program": "dft", "known_error": "On 18 oxides and halides of Np and Pu in our tests, each left out of the fit of its elements' energies, it missed measured formation enthalpies by 0.04 eV per atom on average, but, partly against estimated enthalpies, it put some halides 0.05 to 0.27 too low."}, "notes": ["A learned potential took the relaxation's first steps, and DFT finished it. No distortion of lower symmetry was looked for, except any that an order of spins or orbitals brings, so the crystal may be unstable against one.", "The values with spin–orbit coupling rest on a further run, with no atom moved and the spins started along c. All the others leave it out.", "The hull is built from a list of measured and predicted phases of these elements, in the same method. Most of those were relaxed by a learned potential and then loosely by DFT, which in a few left the potential's cell as it was.", "The energies of the metals with a U, and of O₂, F₂ and Cl₂, each have a shift that is fitted to measured formation enthalpies.", "A label such as O1 counts that element's sites, in the structure's order.", "Our list of phases has no other structure of this formula, so none was compared.", "Neptunium has no stable isotope, so this crystal is radioactive.", "The formation energy isn't corrected for spin–orbit coupling.", "In our tests on oxides, the gap in r²SCAN with a U missed measured ones by 0.5 eV on average, and was about as often too wide as too narrow.", "r²SCAN+U can choose the wrong magnetic order, or give one to a crystal that really has none."], "caution": "Some of these results are doubtful; see the notes after them.", "structure": {"cell": {"a": 6.943, "b": 6.531, "c": 6.406, "beta": 94.85}, "sites": [["Ni", "2a", 0, 0, 0], ["Sc", "4i", 0.4751, 0, 0.2286], ["Np", "2c", 0, 0, 0.5], ["O", "4g", 0, 0.2909, 0], ["O", "4h", 0, 0.3036, 0.5], ["O", "4i", 0.1776, 0, 0.2373], ["O", "4i", 0.1984, 0, 0.7219]], "relaxed_in": "r²SCAN+U (U = 2.4 eV on Ni and 1 eV on Np)", "before_relaxation": {"source": "a calculated one from the Alexandria database", "space_group": "C2/m", "cell": {"a": 7.004, "b": 6.598, "c": 6.46, "beta": 94.53}, "sites": [["Ni", "2a", 0, 0, 0], ["Sc", "4i", 0.4768, 0, 0.229], ["Np", "2c", 0, 0, 0.5], ["O", "4g", 0, 0.2926, 0], ["O", "4h", 0, 0.3031, 0.5], ["O", "4i", 0.1767, 0, 0.2386], ["O", "4i", 0.1998, 0, 0.7221]]}}, "values": {"formation_energy_eV_per_atom": -2.684, "energy_above_hull_meV_per_atom": 144, "band_gap_eV": 0.61, "gap_is_direct": false, "least_direct_gap_eV": 0.84, "density_g_per_cm3": 5.89, "volume_Å3_per_atom": 12.06, "magnetic_order": "ferromagnetic", "kind_of_order_is_decided_in_this_method": false, "net_moment_μB_per_formula_unit": 1.0, "band_gap_with_spin_orbit_eV": 0.59, "dimensions_of_bonding": 3, "is_polar": false, "nearest_neighbours_Å": {"Ni–O": 1.87, "Np–O": 1.89, "Sc–O": 2.02}, "neighbours": {"Ni": "6 O (2 at 1.87, 2 at 1.90 and 2 at 2.34 Å) [NiO₆ octahedron, uneven bonds, angles 77 to 103°]", "Sc": "6 O at 2.02 to 2.26 Å [ScO₆ octahedron, uneven bonds, angles 73 to 100°]", "Np": "6 O (2 at 1.89, 2 at 1.98 and 2 at 2.17 Å) [NpO₆ octahedron, uneven bonds, angles 81 to 99°]", "O1": "1 Ni at 1.90 Å and 2 Sc at 2.02 Å", "O2": "1 Np at 1.98 Å and 2 Sc at 2.16 Å", "O3": "1 Ni at 1.87 Å, 1 Sc at 2.07 Å and 1 Np at 2.17 Å", "O4": "1 Np at 1.89 Å, 1 Sc at 2.26 Å and 1 Ni at 2.34 Å"}, "shortest_distances_of_other_pairs_Å": {"Sc–Sc": 2.98, "Ni–Np": 3.2, "Ni–Sc": 3.49, "Sc–Np": 3.7}, "lowest_mixture_of_other_formulas": [{"formula": "Sc2NpO6", "space_group": "P4_2/mnm", "share_of_atoms": 0.75, "formation_energy_eV_per_atom": -3.494, "structure_is_from": "Alexandria"}, {"formula": "Ni7O8", "space_group": "Fm-3m", "share_of_atoms": 0.179, "formation_energy_eV_per_atom": -1.166, "structure_is_from": "our own calculations"}, {"formula": "O2", "share_of_atoms": 0.071}], "energy_above_that_mixture_meV_per_atom": 144}, "notes_on_the_results": {"notes": ["The lowest orders that were compared lie within 1 meV per magnetic atom of each other, so in this method the crystal would order only below about 10 K, if at all, unless other pairs of spins couple more strongly.", "Through its 6 O, Ni shares edges with 2 Np, and corners with 8 Sc. Through its 6 O, Sc shares edges with 2 Sc, and corners with 4 Ni and 4 Np. Through its 6 O, Np shares edges with 2 Ni, and corners with 8 Sc.", "The formation energy is relative to Ni's fitted energy, hcp Sc (ferromagnetic in r²SCAN, unlike the real metal; the moments lower that metal by about 40 meV per Sc atom), Np's fitted energy and O₂'s fitted energy.", "The magnetic order is undecided, since the lowest states are too close to rank with confidence.", "The gap depends on the order: in r²SCAN+U and on the same k-points, another state, with opposed spins and no net moment, has a gap that is 0.14 eV wider.", "Occupations of the d and f shells' natural orbitals, out of 1 for each spin, with U = 2.4 eV on Ni and 1 eV on Np: Ni, majority 1.00 × 3, 0.99, 0.61 and minority 1.00, 0.99 × 2, 0.38, 0.15; Np, majority 0.50, 0.41, 0.28, 0.24, 0.21, 0.16, 0.01 and minority 0.50, 0.41, 0.28, 0.24, 0.20, 0.16, 0.01.", "The electrons with a U may settle in several states, and this is the lowest that a search found in this cell.", "The band gap is indirect, from Γ to the zone-boundary point k = (1, 0, −0.5). Both edges of the gap belong to the majority spin. The least direct gap within one spin lies at a point near k = (0.7, 0, −0.39). Here k is in the reciprocal axes of the conventional cell."]}, "run_times": {"relaxation_and_ground_state": ["The learned potential PET-OMat, first guess at the structure, which DFT may not use (12 atoms): 12 s on 4 vCPUs (AMD EPYC).", "r²SCAN+U single point, 11 runs (12 atoms): from 15 s (32 k-points, spin-polarised, light settings) to 65 s (64 k-points, spin-polarised) on 4 vCPUs (Intel Xeon), summing to 7.5 min.", "r²SCAN+U single point, 8 runs (spin-polarised): from 10 s (24 atoms, 48 k-points, light settings) to 58 s (12 atoms, 256 k-points) on 16 vCPUs, summing to 4.6 min.", "r²SCAN+U search for the lowest filling of the orbitals, 3 runs (12 atoms, 18 k-points, spin-polarised, light settings): 20 s to 2.4 min each on 4 vCPUs (Intel Xeon), summing to 3.9 min.", "r²SCAN+U relaxation (12 atoms, 147 k-points, spin-polarised, 9 steps): 2.9 min on 16 vCPUs (Intel Xeon).", "r²SCAN+U single point with band energies, 2 runs (12 atoms, 256 k-points, spin-polarised): 13 s (bands at 30 k-points) and 59 s (bands at 232 k-points) on 16 vCPUs.", "r²SCAN+U single point with band energies (12 atoms, 96 k-points, bands at 17 k-points, spin-polarised): 53 s on 4 vCPUs (Intel Xeon).", "r²SCAN+U+SOC single point with band energies (12 atoms, 96 k-points, bands at 17 k-points): 81 s on 16 vCPUs (Intel Xeon).", "Together these used 3.5 vCPU-hours."]}}